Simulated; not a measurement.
{"formula": "Cs3Al2Sb3", "space_group": "P2_1/m", "property": "point defect", "of": {"defect": "interstitial H"}, "method": {"name": "DD-RSH-CAM supercell at one k-point, with the atoms held where r²SCAN+rVV10 left them after a search in PBEsol, and corrected for its size", "program": "Our DFT code for the hybrid's energies, with VASP 6.6.1 for the search and the defect's orbitals, our DFT code for the band gap and the permittivities, and pydefect 0.10.1 for the correction", "known_error": "Hydrogen's levels were 0.13 eV from measured ones on average in eight semiconductors. Those checks against measurement, and any on this hybrid's levels in the notes, took its energies from VASP, and weren't repeated with our DFT code's, which are used here."}, "notes": ["Charges from +1 to −1 were calculated, in a supercell of 48 atoms whose images lie 10.7 Å apart. There, at one mean-value k-point, away from Γ, VASP relaxed eleven defect structures with PBEsol, and then, with r²SCAN+rVV10, the best at each charge that the defect held. A relaxation stops, often at its first step in the second functional, once it is predicted to gain under 4 meV more in the first or 8 meV in the second, and that gain is counted. One that runs out of steps may have up to 50 meV left. The size correction (after Kumagai and Oba) uses a static permittivity of 9.7 to 15.3 by axis.", "Only its likeliest places were calculated, so a lower one may have been missed. Only the nearest neighbours are listed, so longer bonds may be left out.", "The remaining notes are on the crystal's structure and ground state.", "Without spin–orbit coupling, a narrow gap in r²SCAN+rVV10 of a compound of Sb, Te, Hg or Tl can be too wide as well as too narrow."], "values": {"host_band_gap_eV": 1.45, "stable_charges": [1, -1], "transition_levels": [{"charges": "+1/-1", "above_valence_band_eV": 0.87, "below_conduction_band_eV": 0.59}]}, "structure": {"cell": {"a": 8.562, "b": 6.374, "c": 11.609, "beta": 109.52}, "sites": [["Cs", "2e", 0.0352, 0.25, 0.1455], ["Cs", "2e", 0.3499, 0.25, 0.9416], ["Cs", "2e", 0.9632, 0.25, 0.5973], ["Al", "4f", 0.4886, 0.4992, 0.3476], ["Sb", "2e", 0.3171, 0.25, 0.4629], ["Sb", "2e", 0.6812, 0.25, 0.2682], ["Sb", "2e", 0.718, 0.25, 0.8219]], "relaxed_in": "r²SCAN+rVV10", "starting_structure": "a guess, made by putting other elements into another crystal's structure, and relaxing or resizing it with learned potentials"}, "ground_state": {"method": "r²SCAN+rVV10", "program": "our DFT code", "energy_above_hull_meV_per_atom": 0, "magnetic_order": "none"}, "notes_on_the_results": {"notes": ["VASP then ran DD-RSH-CAM on two of the defect's structures and on the perfect cell, with the atoms held. Those are the states that were stable in r²SCAN or might become so, and the hybrid hasn't tested any other charge. The valence-band top is the perfect cell's highest level, moved by r²SCAN's step from its k-point to the true top, and the gap of 1.5 eV is DD-RSH-CAM's by our DFT code. These values leave out spin–orbit coupling, which narrows the ground state's gap by 0.02 eV. DD-RSH-CAM's share of exact exchange falls from 100% at short range to 14% at long range, which is the inverse of the crystal's electronic permittivity, and is half way between at 0.4 Å. Our DFT code then ran each of VASP's DD-RSH-CAM supercells again, with its own PAW files, starting from VASP's spins, and sought no other spin. The hybrid's energies and forces, the potentials for its size corrections and the perfect cell's levels are all our DFT code's. VASP's runs give only the shapes and heights of the defect's orbitals, which decide whether a state counts, and the atoms' shares of the spin.", "As the Fermi level rises through the gap, the defect's charge goes from +1 to −1. (+1/−1) lies 0.87 eV above the valence-band top and 0.59 eV below the conduction-band bottom. It takes more than one electron at once (negative U), and there the charge 0 lies 0.54 eV higher by a hydrogen-like estimate.", "Counting from the valence-band top, the study from r²SCAN+rVV10's energies, in HSE06's gap of 1.3 eV, has (+1/−1) at 0.71 eV. That puts (+1/−1) 0.55 eV below HSE06's conduction-band bottom.", "At a charge of +1, it has 1 Sb at 1.74 Å. At a charge of −1, it has 2 Al at 1.82 Å and 1 Cs at 2.67 Å."]}, "run_times": {"this_property": ["Our DFT code, r²SCAN DFPT permittivity and Born charges with their ground state (16 atoms, 36 k-points, further k-points of its own for the field's response): 4.1 min on 16 vCPUs (Intel Xeon).", "Our DFT code, RPA@r²SCAN dielectric matrix at one q-point with its ground state (16 atoms, 2 k-points, 2,491 empty bands, 100 eV screening cutoff): 90 s on 16 vCPUs (AMD EPYC).", "Our DFT code, DD-RSH-CAM single point (16 atoms, 24 k-points): 74 s on 32 vCPUs (AMD EPYC).", "Our DFT code, DD-RSH-CAM's screened stand-in single point with band energies (16 atoms, 24 k-points, bands at 3 k-points): 99 s on 32 vCPUs (AMD EPYC).", "Our DFT code, r²SCAN single point (16 atoms, 18 k-points): 5 s on 4 vCPUs (AMD EPYC).", "Our DFT code, r²SCAN single point (16 atoms, 72 k-points): 6 s on 16 vCPUs (AMD EPYC).", "Our DFT code, r²SCAN single point with band energies, 2 runs (16 atoms, 18 k-points): 6 s (bands at 27 k-points) and 8 s (bands at 56 k-points) on 16 vCPUs (AMD EPYC).", "Our DFT code, r²SCAN single point with band energies (16 atoms, 36 k-points, bands at 4 k-points): 10 s on 4 vCPUs (AMD EPYC).", "Our DFT code, HSE06 single point with band energies (16 atoms, 24 k-points, bands at 4 k-points): 1.8 min on 32 vCPUs (AMD EPYC).", "Our DFT code, r²SCAN DFPT Γ-point phonons, permittivity and Born charges with their ground state (16 atoms, 36 k-points, further k-points of its own for the field's response): 71 s on 16 vCPUs (AMD EPYC).", "pydefect, finite-size charge corrections, 15 runs: 2 to 3 s each on 4 vCPUs (AMD EPYC), summing to 32 s.", "Our DFT code, DD-RSH-CAM single point of a supercell, 3 runs (1 k-point): from 9.7 min (49 atoms) to 13 min (48 atoms) on 4 vCPUs (Intel Xeon), summing to 32 min.", "Its runs, timed or not, include those on the perfect crystal, and the semilocal search for the defect's structures."]}}